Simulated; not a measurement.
{"formula": "NaAcH2F6", "space_group": "C2/c", "property": "relaxed structure and formation energy", "method": {"name": "r²SCAN", "program": "dft", "known_error": "On oxides and halides in our tests, it missed measured formation enthalpies by 0.07 eV per atom and volumes by 1% on average."}, "notes": ["A learned potential took the relaxation's first steps, and DFT finished it. No distortion of lower symmetry was looked for, except any that an order of spins or orbitals brings, so the crystal may be unstable against one.", "The values with spin–orbit coupling rest on a further run, with no atom moved. All the others leave it out.", "The hull is built from a list of measured and predicted phases of these elements, in the same method. Most of those were relaxed by a learned potential and then loosely by DFT, which in a few left the potential's cell as it was.", "The formation energy leaves out zero-point energy, which matters with so much hydrogen.", "A label such as F1 counts that element's sites, in the structure's order.", "The formation energy is relative to bcc Na, fcc Ac, H₂ molecules and F₂ molecules.", "Our list of phases has no other structure of this formula, so none was compared.", "Actinium has no stable isotope, so this crystal is radioactive.", "The gap of a halide in r²SCAN is typically 25 to 35% too narrow, by our tests."], "values": {"formation_energy_eV_per_atom": -3.062, "energy_above_hull_meV_per_atom": 66, "cohesive_energy_eV_per_atom": 4.52, "band_gap_eV": 7.57, "gap_is_direct": false, "least_direct_gap_eV": 7.59, "density_g_per_cm3": 4.88, "volume_Å3_per_atom": 12.45, "magnetic_order": "none", "formation_energy_with_spin_orbit_eV_per_atom": -3.06, "band_gap_with_spin_orbit_eV": 7.53, "least_direct_gap_with_spin_orbit_eV": 7.53, "dimensions_of_bonding": 3, "is_polar": false, "nearest_neighbours_Å": {"H–F": 1.08, "Na–F": 2.23, "Ac–F": 2.52}, "neighbours": {"Na": "8 F (4 at 2.23 to 2.29 and 4 at 3.07 to 3.11 Å) [2 more F at 3.41 Å]", "Ac": "10 F at 2.52 to 2.87 Å", "H": "2 F at 1.08 and 1.19 Å (175° apart)", "F1": "2 Na at 2.23 and 3.11 Å and 2 Ac at 2.52 and 2.54 Å", "F2": "1 H at 1.08 Å, 1 Na at 2.29 Å and 1 Ac at 2.61 Å", "F3": "1 H at 1.19 Å and 2 Ac at 2.57 and 2.87 Å (Ac–F–Ac 123°)"}, "shortest_distances_of_other_pairs_Å": {"Na–Ac": 3.84}, "lowest_mixture_of_other_formulas": [{"formula": "NaHF2", "space_group": "R-3m", "share_of_atoms": 0.4, "formation_energy_eV_per_atom": -2.387, "structure_is_from": "the Materials Project"}, {"formula": "Ac(HF2)3", "space_group": "Pm-3", "share_of_atoms": 0.333, "formation_energy_eV_per_atom": -2.858, "structure_is_from": "our own calculations"}, {"formula": "AcF3", "space_group": "P6_3cm", "share_of_atoms": 0.267, "formation_energy_eV_per_atom": -4.577, "structure_is_by_analogy": true}], "energy_above_that_mixture_meV_per_atom": 66}, "structure": {"cell": {"a": 8.26, "b": 9.285, "c": 7.454, "beta": 119.43}, "sites": [["Na", "4e", 0, 0.1936, 0.25], ["Ac", "4e", 0, 0.6071, 0.25], ["H", "8f", 0.1774, 0.0617, 0.7399], ["F", "8f", 0.0826, 0.3815, 0.4644], ["F", "8f", 0.161, 0.0377, 0.1568], ["F", "8f", 0.2084, 0.169, 0.8391]], "relaxed_in": "r²SCAN", "before_relaxation": {"source": "a calculated one from the Alexandria database", "space_group": "C2/c", "cell": {"a": 8.298, "b": 9.475, "c": 7.518, "beta": 116.75}, "sites": [["Na", "4e", 0, 0.1902, 0.25], ["Ac", "4e", 0, 0.6013, 0.25], ["H", "8f", 0.1767, 0.0725, 0.7423], ["F", "8f", 0.0706, 0.3798, 0.4583], ["F", "8f", 0.1688, 0.0325, 0.1666], ["F", "8f", 0.1978, 0.1777, 0.8282]]}}, "notes_on_the_results": {"notes": ["Through its 8 F, Na shares faces with 2 Ac, edges with 2 Na and 3 Ac, and corners with 2 Ac. Through its 10 F, Ac shares faces with 2 Na, edges with 3 Na and 4 Ac, and corners with 2 Na.", "No moments survive from a start with parallel spins.", "The band gap is indirect, from the zone-boundary point k = (0, 1, 0) to Γ. The least direct gap lies at Γ. Here k is in the reciprocal axes of the conventional cell."]}, "run_times": {"relaxation_and_ground_state": ["The learned potential PET-MAD, first guess at the structure, which DFT may not use (20 atoms): 17 s on 4 vCPUs (AMD EPYC).", "r²SCAN single point, 2 runs (20 atoms): 32 s (32 k-points) and 71 s (45 k-points, spin-polarised) on 4 vCPUs (Intel Xeon).", "r²SCAN single point (20 atoms, 160 k-points): 12 s on 16 vCPUs (Intel Xeon).", "r²SCAN relaxation (20 atoms, 45 k-points, 11 steps): 56 s on 16 vCPUs (Intel Xeon).", "r²SCAN single point with band energies (20 atoms, 36 k-points, bands at 106 k-points): 23 s on 16 vCPUs (Intel Xeon).", "r²SCAN single point with band energies (20 atoms, 36 k-points, bands at 19 k-points): 27 s on 4 vCPUs (Intel Xeon).", "r²SCAN+SOC single point with band energies (20 atoms, 32 k-points, bands at 12 k-points): 49 s on 16 vCPUs (Intel Xeon).", "Together these used 47 vCPU-minutes."]}}